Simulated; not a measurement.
{"series": "A metal's adatom takes a ligand from the terrace and desorbs (the metal and its face: Mo on Mo(110); the element that it takes: Cl; the atoms of that element that it already has: 1; its other ligands, which are O atoms: 1)", "what_changes": "the atoms of that element on the cell's terrace", "about": "These values are gathered from the members' own records, and the series may have further members that aren't given here. A pair of members is compared in the methods that have both. The methods disagree on it if two put it in opposite orders, each by more than any stated margin, and it's otherwise too close to tell if one is within that margin. Signs are counted likewise. A percentage is null where the mean size is within the margin. Agreement between methods doesn't show that they're right.", "quantities": [{"quantity": "the reaction energy of the ligand's uptake, to the lowest adsorbed product found, in eV", "methods_and_checks": ["Plane-wave PAW DFT on slabs in the DFT code, with no zero-point terms. A learned potential proposed the structures, r²SCAN+rVV10 converged them, and any other method is a single point on those. This sort of step hasn't been checked against measurements. In a related check of 14 measured bonds of H, O, Cl and I atoms to metals, r²SCAN+rVV10 overbound by a mean 12% (28% in the four with a halogen), where RPBE erred by 5%. RPBE has no dispersion term, so can put a state that dispersion binds, as it does a large adsorbed molecule, far too high. The methods' agreement is therefore also counted without it."], "members": [{"member": "1", "note": "Its own record lists a doubt. One of its adsorbed product's ligands still sits in a hollow of the terrace.", "r²SCAN+rVV10": 0.71, "rev-vdW-DF2": 0.71, "RPBE": 0.69}, {"member": "4", "note": "Its own record lists a doubt. One of its adsorbed product's ligands still sits in a hollow of the terrace.", "r²SCAN+rVV10": 0.5, "rev-vdW-DF2": 0.44, "RPBE": 0.34}, {"member": "6", "note": "Its own record lists a doubt. It counts from a form of the surface 0.13 eV below the prepared one. One of its adsorbed product's ligands still sits in a hollow of the terrace.", "r²SCAN+rVV10": 0.22, "rev-vdW-DF2": 0.17, "RPBE": 0.08}], "agreement": {"margin": 0.03, "all methods but RPBE": {"on_each_member's_sign": {"agree": 3, "disagree": 0}, "on_each_pair's_order": {"agree": 3, "disagree": 0}}, "all methods": {"on_each_member's_sign": {"agree": 3, "disagree": 0}, "on_each_pair's_order": {"agree": 3, "disagree": 0}}, "rev-vdW-DF2 against r²SCAN+rVV10": {"on_each_member's_sign": {"agree": 3, "disagree": 0}, "on_each_pair's_order": {"agree": 3, "disagree": 0}, "mean_difference": -0.0367, "mean_absolute_difference_as_percent_of_the_mean_size": 7.7, "mean_absolute_difference_in_changes_between_members_as_percent_of_their_mean_size": 12.2}, "RPBE against r²SCAN+rVV10": {"on_each_member's_sign": {"agree": 3, "disagree": 0}, "on_each_pair's_order": {"agree": 3, "disagree": 0}, "mean_difference": -0.107, "mean_absolute_difference_as_percent_of_the_mean_size": 22.4, "mean_absolute_difference_in_changes_between_members_as_percent_of_their_mean_size": 28.6}}}, {"quantity": "the desorption energy of the lowest adsorbed product found, in eV", "methods_and_checks": ["Plane-wave PAW DFT on slabs in the DFT code, with no zero-point terms. A learned potential proposed the structures, r²SCAN+rVV10 converged them, and any other method is a single point on those. This sort of step hasn't been checked against measurements. In a related check of 14 measured bonds of H, O, Cl and I atoms to metals, r²SCAN+rVV10 overbound by a mean 12% (28% in the four with a halogen), where RPBE erred by 5%. RPBE has no dispersion term, so can put a state that dispersion binds, as it does a large adsorbed molecule, far too high. The methods' agreement is therefore also counted without it."], "members": [{"member": "1", "note": "Its own record lists a doubt. One of its adsorbed product's ligands still sits in a hollow of the terrace.", "r²SCAN+rVV10": 5.32, "rev-vdW-DF2": 5.08, "RPBE": 3.26}, {"member": "4", "note": "Its own record lists a doubt. One of its adsorbed product's ligands still sits in a hollow of the terrace.", "r²SCAN+rVV10": 5.43, "rev-vdW-DF2": 5.14, "RPBE": 3.17}, {"member": "6", "note": "Its own record lists a doubt. One of its adsorbed product's ligands still sits in a hollow of the terrace.", "r²SCAN+rVV10": 4.87, "rev-vdW-DF2": 4.67, "RPBE": 2.67}], "agreement": {"margin": 0.03, "all methods but RPBE": {"on_each_member's_sign": {"agree": 3, "disagree": 0}, "on_each_pair's_order": {"agree": 3, "disagree": 0}}, "all methods": {"on_each_member's_sign": {"agree": 3, "disagree": 0}, "on_each_pair's_order": {"agree": 2, "disagree": 1}}, "rev-vdW-DF2 against r²SCAN+rVV10": {"on_each_member's_sign": {"agree": 3, "disagree": 0}, "on_each_pair's_order": {"agree": 3, "disagree": 0}, "mean_difference": -0.243, "mean_absolute_difference_as_percent_of_the_mean_size": 4.7, "mean_absolute_difference_in_changes_between_members_as_percent_of_their_mean_size": 16.1}, "RPBE against r²SCAN+rVV10": {"on_each_member's_sign": {"agree": 3, "disagree": 0}, "on_each_pair's_order": {"agree": 2, "disagree": 1}, "mean_difference": -2.17, "mean_absolute_difference_as_percent_of_the_mean_size": 41.7, "mean_absolute_difference_in_changes_between_members_as_percent_of_their_mean_size": 35.7}}}, {"quantity": "the reaction energy, to the product in the gas, in eV", "methods_and_checks": ["Plane-wave PAW DFT on slabs in the DFT code, with no zero-point terms. A learned potential proposed the structures, r²SCAN+rVV10 converged them, and any other method is a single point on those. This sort of step hasn't been checked against measurements. In a related check of 14 measured bonds of H, O, Cl and I atoms to metals, r²SCAN+rVV10 overbound by a mean 12% (28% in the four with a halogen), where RPBE erred by 5%. RPBE has no dispersion term, so can put a state that dispersion binds, as it does a large adsorbed molecule, far too high. The methods' agreement is therefore also counted without it."], "members": [{"member": "1", "note": "Its own record lists a doubt. One of its adsorbed product's ligands still sits in a hollow of the terrace.", "r²SCAN+rVV10": 6.03, "rev-vdW-DF2": 5.79, "RPBE": 3.95}, {"member": "4", "note": "Its own record lists a doubt. One of its adsorbed product's ligands still sits in a hollow of the terrace.", "r²SCAN+rVV10": 5.92, "rev-vdW-DF2": 5.58, "RPBE": 3.51}, {"member": "6", "note": "Its own record lists a doubt. It counts from a form of the surface 0.13 eV below the prepared one. One of its adsorbed product's ligands still sits in a hollow of the terrace.", "r²SCAN+rVV10": 5.08, "rev-vdW-DF2": 4.85, "RPBE": 2.75}], "agreement": {"margin": 0.03, "all methods but RPBE": {"on_each_member's_sign": {"agree": 3, "disagree": 0}, "on_each_pair's_order": {"agree": 3, "disagree": 0}}, "all methods": {"on_each_member's_sign": {"agree": 3, "disagree": 0}, "on_each_pair's_order": {"agree": 3, "disagree": 0}}, "rev-vdW-DF2 against r²SCAN+rVV10": {"on_each_member's_sign": {"agree": 3, "disagree": 0}, "on_each_pair's_order": {"agree": 3, "disagree": 0}, "mean_difference": -0.27, "mean_absolute_difference_as_percent_of_the_mean_size": 4.8, "mean_absolute_difference_in_changes_between_members_as_percent_of_their_mean_size": 11.6}, "RPBE against r²SCAN+rVV10": {"on_each_member's_sign": {"agree": 3, "disagree": 0}, "on_each_pair's_order": {"agree": 3, "disagree": 0}, "mean_difference": -2.27, "mean_absolute_difference_as_percent_of_the_mean_size": 40.0, "mean_absolute_difference_in_changes_between_members_as_percent_of_their_mean_size": 34.7}}}]}